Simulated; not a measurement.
{"material": "amorphous SiO₂/largely crystalline HfO₂ with an oxide layer of 75% Lu and 25% Ge", "family": "dipole layers between amorphous silica and largely crystalline hafnia", "design": {"dopant": "Ge", "codopant": "Lu", "share": 75}, "added_cations_1e14_per_cm2": {"Ge": 1.81, "Lu": 5.44}, "method": "Learned potentials made this structure. NEP89 quenched the two films, and PET-MAD relaxed them, and then, with every mass set to 25 u, melted the middle of the stack at 5000 K, held it at 3200 K for 4.5 ps, cooled it to 1400 K in 9 ps and then to 100 K, and relaxed it. r²SCAN at 500 eV (PAW, Γ point, dipole correction) then relaxed it for up to 12 steps, towards 0.12 eV/Å. Atoms tagged 0 stayed where the potentials put them, and those tagged 2 moved as one body. The undoped stacks' and crystalline oxides' values were calculated beforehand in the DFT code, with the same PAW files. A threshold shift is the vacuum step of a blank, which is the same stack with a layer of HfO₂, less this stack's.", "check_against_measurements": "This method missed its check: for six elements, differences between mean shifts were 0.32 V off, where 0.25 was allowed and predicting no change gives 0.44. That supports a large change's direction, and not its size. The other quantities are unchecked. No measured shift was compared for Ge. No measured shift was compared for Lu.", "limits": "There is no silicon channel, gate metal or fixed charge, and the layer was put at the interface by hand. The potentials have no explicit long-range electrostatics. PET-MAD's energies favour large dipoles more than r²SCAN's do, so it probably exaggerates differences between layers. The slab's free faces can set its gap. The melt's height is fixed by an assumed volume for each oxide, which the added thickness mostly repeats.", "note": "This is one small glass. Its step scatters from glass to glass by 0.6 to 1.2 V, depending on the layer, so only the mean of many is a prediction. A state's shares are as the DFT code divides it among the atoms, and another division would give other shares.", "zero_of_the_shifts": "The blank only adds HfO₂ to HfO₂, which should shift nothing, yet its vacuum step lies 0.26 ± 0.05 V from that of the stack with no layer, for an unknown cause. So the zero of these shifts is unsure by about that much, and those from the blank were mostly more negative than the measured ones. This layer's mean shift is negative from the blank and positive from the stack with no layer, so the calculation doesn't show which way it moves a threshold.", "threshold_shift_of_all_cells_V": {"mean": -0.256, "standard_error": 0.082, "cells": 127, "mean_from_the_stack_with_no_layer": 0.015}, "r2SCAN": {"vacuum_step_hafnia_less_silica_eV": 0.983, "slab_gap_eV": 2.732, "highest_filled_state_shares": {"O": 0.95, "Si": 0.0, "Hf": 0.05, "Lu": 0.0, "Ge": 0.0}, "lowest_empty_state_shares": {"O": 0.59, "Si": 0.41, "Hf": 0.0, "Lu": 0.0, "Ge": 0.0}, "threshold_shift_V": -1.949, "largest_force_left_eV_per_angstrom": 0.1, "dopants": {"Ge": {"effective_coordination_number": 4.01, "oxygen_bond_angstrom": 1.779, "share_of_its_oxygens_on_Si": 0.25, "share_of_its_oxygens_on_Hf": 0.5}, "Lu": {"effective_coordination_number": 5.1, "oxygen_bond_angstrom": 2.225, "share_of_its_oxygens_on_Si": 0.54, "share_of_its_oxygens_on_Hf": 0.65}}, "Si_O_Si_bridges": 39, "oxygens_on_one_Si": 17, "O_O_bonds": 0}, "HSE06_on_that_structure": {"vacuum_step_hafnia_less_silica_eV": 0.938, "slab_gap_eV": 3.715}, "structure_from_the_learned_potentials": {"cell_angstrom": [10.5, 10.5, 29.0], "elements": "O Si Si Si O O O Si O O O O O O O Si O O Si Si O O Si O O Si O O Si O Si O Si O Si O O O Si O O O O O Si Si O O O Si O O O O Si O O Si O O O O O Si O Si O Si Si Si O O O O Hf O O O Hf Hf O Hf O Hf Hf O O Hf O O O O Hf O O O O Hf Hf O O O Hf O O Hf O O O O Hf O Hf Hf O O Hf Hf Hf O O O O O O O O O Hf O O Hf Hf Hf Hf O O O O Hf O O O O O O Lu O O O Lu Lu O O O Lu Lu O Lu O O O Ge Ge O", "tags": "000101011001010100111011011100010111100000010000100101010111101011000101121212111112222212121112122222221121222112121211212212111121221211222111111111111111111111111", "positions_angstrom": [[7.743, 0.365, 5.558], [9.655, 6.299, 8.177], [7.18, 1.645, 6.433], [9.653, 6.378, 11.271], [1.966, 5.513, 5.76], [2.334, 3.393, 9.599], [10.245, 7.582, 7.392], [2.64, 8.704, 10.117], [1.828, 9.396, 11.306], [6.762, 8.245, 5.364], [7.498, 1.3, 8.011], [2.196, 7.13, 10.101], [8.402, 5.485, 7.526], [5.671, 8.983, 15.091], [0.429, 5.288, 8.098], [2.284, 9.8, 12.824], [3.124, 0.401, 6.784], [3.268, 7.054, 7.522], [2.088, 6.124, 11.373], [4.405, 4.484, 12.339], [6.762, 9.294, 9.893], [9.973, 4.476, 5.806], [6.819, 6.032, 12.376], [6.16, 7.472, 11.776], [5.882, 6.712, 7.351], [2.856, 6.143, 16.412], [9.976, 7.602, 12.223], [0.15, 1.164, 16.134], [1.796, 0.036, 7.654], [5.55, 1.588, 6.234], [4.544, 6.226, 8.109], [4.213, 8.921, 10.502], [3.195, 3.532, 8.201], [9.35, 6.678, 9.707], [3.414, 1.964, 13.387], [1.319, 2.504, 17.941], [0.554, 5.407, 11.368], [1.057, 1.199, 8.549], [6.973, 10.341, 8.56], [4.412, 6.795, 5.224], [4.245, 4.676, 7.727], [9.366, 8.758, 5.372], [4.045, 2.17, 8.31], [4.246, 2.87, 12.346], [7.913, 9.271, 5.953], [8.308, 4.665, 6.129], [7.144, 5.593, 5.325], [2.264, 9.379, 8.7], [5.656, 5.745, 18.107], [2.872, 6.86, 5.945], [5.365, 10.351, 8.202], [5.065, 6.77, 9.566], [7.734, 9.245, 7.601], [4.22, 5.223, 13.718], [6.051, 6.814, 5.739], [0.354, 2.387, 11.035], [7.751, 3.126, 6.103], [9.297, 1.166, 15.157], [2.287, 6.918, 12.764], [4.393, 6.523, 15.926], [3.257, 5.022, 11.28], [1.903, 3.441, 7.189], [8.318, 5.658, 11.873], [0.908, 4.65, 6.666], [2.222, 2.824, 14.117], [5.626, 8.138, 10.346], [0.64, 10.018, 6.683], [0.274, 8.526, 6.192], [4.538, 0.976, 7.352], [1.207, 2.266, 9.762], [1.712, 7.989, 5.554], [1.098, 9.294, 13.798], [2.935, 6.235, 18.069], [2.113, 5.961, 21.955], [8.099, 2.986, 19.63], [10.086, 2.466, 21.748], [8.921, 1.076, 19.896], [2.114, 9.462, 21.958], [2.085, 4.262, 18.441], [7.358, 6.697, 18.776], [6.914, 8.859, 18.248], [10.338, 6.174, 19.66], [1.148, 7.754, 20.111], [3.579, 9.46, 23.355], [6.244, 0.718, 22.253], [7.359, 2.469, 21.956], [4.831, 5.967, 21.771], [6.244, 7.715, 22.253], [8.917, 7.738, 19.615], [4.874, 0.714, 23.728], [0.37, 5.611, 17.824], [7.69, 4.218, 23.772], [5.151, 9.883, 18.821], [3.778, 0.67, 19.553], [6.273, 3.911, 20.198], [7.356, 9.467, 21.958], [9.862, 7.687, 15.509], [3.579, 2.46, 23.355], [8.836, 2.466, 23.336], [10.128, 7.716, 23.702], [7.688, 0.718, 23.771], [10.084, 5.965, 21.748], [3.578, 5.961, 23.353], [4.831, 9.466, 21.772], [6.073, 7.406, 20.154], [8.249, 9.72, 19.65], [2.431, 7.71, 23.771], [5.059, 0.165, 17.01], [2.431, 4.211, 23.771], [4.874, 7.712, 23.728], [0.999, 0.711, 22.236], [5.901, 4.834, 11.779], [2.151, 9.552, 19.66], [0.999, 4.211, 22.233], [1.297, 9.881, 17.968], [2.431, 0.71, 23.776], [10.42, 1.118, 18.384], [8.836, 5.965, 23.335], [4.382, 6.314, 19.579], [0.893, 4.471, 20.1], [10.13, 4.212, 23.704], [7.802, 1.396, 15.874], [10.127, 0.715, 23.704], [4.874, 4.214, 23.729], [1.004, 0.636, 20.141], [4.832, 2.468, 21.772], [6.45, 0.363, 20.043], [9.152, 9.984, 17.828], [0.538, 7.241, 13.899], [5.643, 3.545, 15.89], [2.114, 2.459, 21.957], [6.139, 5.454, 15.924], [0.998, 7.712, 22.233], [8.835, 9.465, 23.336], [4.722, 2.652, 19.509], [7.358, 5.966, 21.956], [8.534, 5.11, 19.336], [3.626, 4.403, 19.867], [7.689, 7.715, 23.77], [6.244, 4.216, 22.254], [10.084, 9.465, 21.748], [7.94, 4.308, 16.224], [9.153, 2.722, 18.022], [6.642, 6.261, 13.993], [9.152, 10.08, 14.896], [1.999, 7.242, 15.564], [7.81, 9.008, 16.184], [2.363, 4.596, 16.299], [2.528, 0.89, 12.57], [9.554, 2.232, 13.992], [2.57, 2.169, 16.235], [0.411, 3.432, 13.1], [2.718, 10.469, 15.763], [4.434, 1.362, 14.512], [3.837, 8.39, 19.209], [4.428, 7.378, 13.926], [9.623, 5.601, 16.162], [0.02, 5.275, 14.199], [0.724, 9.504, 15.964], [6.565, 2.443, 18.286], [3.749, 2.955, 17.853], [7.667, 6.795, 16.719], [7.085, 2.792, 16.621], [4.442, 10.247, 15.368], [3.69, 9.286, 13.434]]}, "structure_after_r2SCAN": {"cell_angstrom": [10.5, 10.5, 29.0], "elements": "O Si Si Si O O O Si O O O O O O O Si O O Si Si O O Si O O Si O O Si O Si O Si O Si O O O Si O O O O O Si Si O O O Si O O O O Si O O Si O O O O O Si O Si O Si Si Si O O O O Hf O O O Hf Hf O Hf O Hf Hf O O Hf O O O O Hf O O O O Hf Hf O O O Hf O O Hf O O O O Hf O Hf Hf O O Hf Hf Hf O O O O O O O O O Hf O O Hf Hf Hf Hf O O O O Hf O O O O O O Lu O O O Lu Lu O O O Lu Lu O Lu O O O Ge Ge O", "tags": "000101011001010100111011011100010111100000010000100101010111101011000101121212111112222212121112122222221121222112121211212212111121221211222111111111111111111111111", "positions_angstrom": [[7.743, 0.365, 5.558], [9.655, 6.299, 8.177], [7.18, 1.645, 6.433], [9.557, 6.544, 11.268], [1.966, 5.513, 5.76], [2.348, 3.374, 9.6], [10.245, 7.582, 7.392], [2.571, 8.822, 10.164], [1.76, 9.676, 11.232], [6.762, 8.245, 5.364], [7.498, 1.3, 8.011], [2.032, 7.293, 10.108], [8.402, 5.485, 7.526], [5.473, 9.338, 15.063], [0.429, 5.288, 8.098], [2.129, 10.128, 12.763], [3.124, 0.401, 6.784], [3.268, 7.054, 7.522], [1.968, 6.306, 11.389], [4.309, 4.734, 12.267], [6.746, 9.348, 9.895], [9.973, 4.476, 5.806], [6.72, 6.211, 12.418], [6.081, 7.63, 11.777], [5.882, 6.712, 7.351], [2.637, 6.536, 16.333], [9.906, 7.841, 12.092], [-0.086, 1.63, 16.061], [1.796, 0.036, 7.654], [5.55, 1.588, 6.234], [4.544, 6.226, 8.109], [4.153, 8.987, 10.521], [3.195, 3.532, 8.201], [9.284, 6.707, 9.674], [3.275, 2.265, 13.329], [1.135, 2.958, 17.874], [0.447, 5.555, 11.39], [1.057, 1.199, 8.549], [6.973, 10.341, 8.56], [4.412, 6.795, 5.224], [4.245, 4.676, 7.727], [9.366, 8.758, 5.372], [4.045, 2.17, 8.31], [4.127, 3.132, 12.274], [7.913, 9.271, 5.953], [8.308, 4.665, 6.129], [7.144, 5.593, 5.325], [2.264, 9.379, 8.7], [5.442, 6.243, 18.065], [2.872, 6.86, 5.945], [5.365, 10.351, 8.202], [5.035, 6.848, 9.544], [7.734, 9.245, 7.601], [4.089, 5.55, 13.588], [6.051, 6.814, 5.739], [0.22, 2.559, 10.946], [7.751, 3.126, 6.103], [9.073, 1.606, 15.084], [2.147, 7.165, 12.735], [4.173, 6.842, 15.819], [3.154, 5.241, 11.19], [1.903, 3.441, 7.189], [8.229, 5.858, 11.907], [0.908, 4.65, 6.666], [2.105, 3.165, 14.046], [5.566, 8.224, 10.337], [0.64, 10.018, 6.683], [0.274, 8.526, 6.192], [4.538, 0.976, 7.352], [1.171, 2.292, 9.767], [1.712, 7.989, 5.554], [0.904, 9.657, 13.699], [2.74, 6.668, 17.977], [1.834, 6.487, 21.904], [7.891, 3.517, 19.599], [9.807, 2.992, 21.697], [8.685, 1.597, 19.842], [1.835, 9.988, 21.906], [1.827, 4.735, 18.423], [7.116, 7.236, 18.755], [6.69, 9.356, 18.207], [10.086, 6.692, 19.623], [0.891, 8.266, 20.058], [3.301, 9.986, 23.304], [5.965, 1.244, 22.202], [7.08, 2.995, 21.905], [4.552, 6.493, 21.72], [5.965, 8.242, 22.202], [8.667, 8.256, 19.6], [4.596, 1.24, 23.677], [0.17, 6.139, 17.799], [7.411, 4.744, 23.721], [4.91, 10.338, 18.814], [3.547, 1.163, 19.46], [6.034, 4.441, 20.141], [7.078, 9.993, 21.907], [9.689, 8.111, 15.424], [3.3, 2.986, 23.304], [8.557, 2.992, 23.285], [9.85, 8.242, 23.652], [7.409, 1.245, 23.72], [9.806, 6.491, 21.697], [3.299, 6.487, 23.302], [4.552, 9.992, 21.721], [5.794, 7.933, 20.099], [8.016, 10.253, 19.631], [2.152, 8.236, 23.72], [4.874, 0.587, 16.969], [2.153, 4.737, 23.72], [4.596, 8.238, 23.677], [0.721, 1.237, 22.185], [5.835, 5.021, 11.753], [1.892, 10.05, 19.603], [0.72, 4.737, 22.182], [1.07, 10.359, 17.895], [2.152, 1.236, 23.725], [10.187, 1.618, 18.323], [8.557, 6.491, 23.284], [4.13, 6.796, 19.529], [0.622, 4.969, 20.051], [9.851, 4.738, 23.653], [7.6, 1.848, 15.822], [9.848, 1.242, 23.652], [4.596, 4.74, 23.678], [0.75, 1.135, 20.074], [4.553, 2.994, 21.721], [6.197, 0.867, 20.006], [8.919, 10.484, 17.791], [0.386, 7.603, 13.874], [5.436, 3.971, 15.863], [1.835, 2.986, 21.906], [5.962, 5.875, 15.979], [0.72, 8.238, 22.182], [8.556, 9.991, 23.285], [4.506, 3.153, 19.477], [7.079, 6.492, 21.905], [8.29, 5.639, 19.281], [3.366, 4.894, 19.842], [7.41, 8.241, 23.719], [5.965, 4.742, 22.203], [9.806, 9.992, 21.697], [7.743, 4.73, 16.203], [8.975, 3.265, 18.007], [6.527, 6.518, 14.003], [8.932, 10.519, 14.829], [1.822, 7.649, 15.474], [7.579, 9.469, 16.153], [2.08, 5.012, 16.23], [2.371, 1.213, 12.491], [9.326, 2.637, 13.885], [2.446, 2.639, 16.228], [0.271, 3.795, 13.074], [2.53, 10.888, 15.674], [4.333, 1.668, 14.407], [3.568, 8.864, 19.156], [4.282, 7.696, 13.843], [9.416, 6.037, 16.15], [-0.168, 5.647, 14.176], [0.512, 9.969, 15.888], [6.374, 2.922, 18.26], [3.563, 3.491, 17.816], [7.487, 7.259, 16.696], [6.872, 3.223, 16.589], [4.264, 10.624, 15.352], [3.511, 9.586, 13.367]]}, "run_times": ["melt and quench of 2 cells with the learned potential PET-MAD, 64 runs (165 atoms): 2,014 to 6,081 s each on 4 vCPUs (AMD EPYC, Intel Xeon).", "r²SCAN relaxation, 128 runs (165 atoms): 111 to 1,196 s each on 16 vCPUs (AMD EPYC, Intel Xeon).", "HSE06 single point, 4 runs (165 atoms): 721 to 975 s each on 16 vCPUs (AMD EPYC, Intel Xeon)."]}